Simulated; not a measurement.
{"formula": "Ge", "crystal": "Ge", "space_group": "Fd-3m", "property": "how much a point defect lowers the lattice thermal conductivity", "of": {"defect": "Ni on Ge's site", "site": "8a (0.125, 0.125, 0.125)", "charge": 0, "unpaired_electrons": 0, "guest's_distance_from_that_site_in_r²SCAN_Å": 0.09, "masses_amu": {"Ni": 58.7, "Ge": 72.6}, "1e20_per_cm3_as_percent_of_the_atoms": 0.23}, "series": ["Defects on Ge's site in Ge, at a charge of 0, as scatterers of heat", "Ni on Ge's site in Ge, at each charge, as a scatterer of heat", "Ni on Ge's site in different crystals, at a charge of 0, as a scatterer of heat"], "method": {"programs": "VASP 6.6.1 for the forces, phono3py 4.13 for three-phonon scattering and the Boltzmann equation, FourPhonon 1.3 for four-phonon scattering, and our own scripts for the sum over the three lowest branches, isotope scattering (by Tamura's formula), relaxations, force constants and T-matrix", "steps": ["The defect's spin and starting structure were taken from a separate search of ours in VASP, among several structures. By that search's energies in r²SCAN, set against HSE06's band edges, this is its stable charge for Fermi levels from 0 to 0.27 eV above the valence-band top, in a gap of 0.76 eV.", "It was relaxed in r²SCAN in supercells of 64 and 216 sites, and from r²SCAN's structure in HSE06 and in PBEsol in 64, each at that method's own lattice constants. Since one k-point can distort a defect in the small supercell, r²SCAN relaxed it there with 4 symmetric ones, and the force that one alone then leaves was taken out of the other two methods' relaxations. Its distances and stretching constants are given for the large supercell in r²SCAN, and for the small one in the other two.", "In each of those, force constants were calculated for the guest and its first neighbours, and for any far-moved or spin-bearing atoms and their neighbours, by moves of ±0.02 Å, with symmetry used for equivalent atoms. In r²SCAN's small supercell that was done for the nearest 17 atoms, out to about the second neighbours, and every method takes the outer ones' part from there. HSE06 and PBEsol take the change from the small supercell to the large one from r²SCAN. Further out, to about 11 Å, the change in the force constants comes from the defect's strain and the pure crystal's third-order constants.", "Each phonon's rate of scattering is the T-matrix's, which holds to all orders for one defect in an endless crystal (after Mingo and others, 2010). It's averaged over the defect's orientations, multiplied by the concentration, and added to the phonon's other rates. A rate that is given for a frequency is a weighted mean over the phonons within about 12% of it, each scaled to it as the fourth power (or within about 20% and as the square, for the pure crystal's). So near a sharp resonance it can be far from the rate at that very frequency. Mass and bonds interfere, so their separate parts don't add up to the whole. A resonance here is a frequency at which one scattering channel's phase shift rises through an odd multiple of π/2, where that channel scatters as strongly as it can. It may be sharp or very broad, and is counted only if the shift goes on by at least 0.1π before it falls back. The shifts are found with the crystal's spectrum smoothed over about 0.2% of its highest frequency, so a resonance that needs a sharper feature of that spectrum, such as a flat band's edge, isn't counted. In 200 tests on coarser grids of frequencies and wavevectors, 96% gave the same result within 3%. In the others the lowest resonance moved by up to 60%, or was found on only one grid.", "The pure crystal was relaxed in each method, at 0 K and with no thermal expansion. HSE06's was relaxed in r²SCAN with the hybrid's change in the forces and stress added, as found in a supercell of 64 atoms.", "Its harmonic force constants come from moving each atom by ±0.02 Å, in r²SCAN in a supercell of 216 atoms. HSE06's and PBEsol's are those, plus the method's own difference from r²SCAN in 64 atoms. Each supercell has one k-point, away from Γ, and a cutoff of 420 eV. The host's Ge has its d shell in the PAW core.", "Its third- and fourth-order constants were fitted to the forces in small, randomly shaken supercells, in r²SCAN and in PBEsol. HSE06 has no fit of its own. It takes r²SCAN's, with the third order multiplied by 1.01, the ratio of the two methods' cubic forces in one shaken supercell.", "The conductivity is the lattice's alone, with three-phonon, four-phonon and natural isotope scattering, and is a mean over directions unless one is named. Relaxation times were summed over a mesh of 29,791 wavevectors, except in the three lowest branches, which our own script summed over 6,000 distinct ones that crowd towards Γ. There the three- and four-phonon rates are interpolated, with the three-phonon ones near Γ calculated on meshes two and four times as fine. For longer waves than were calculated, both are taken to fall as the square of the frequency. What the full solution of the Boltzmann equation adds to the relaxation times' result was taken from a mesh of 9,261 wavevectors, and the tunnelling between branches was added."], "known_error": "This method missed our pass mark against measurements at 300 K. For 11 impurities that give few free carriers, r²SCAN's added thermal resistivity is typically off by a factor of 1.6, either way, where the mark was 1.5. The worst three are off by 2.5 to 3, and the conductivity itself typically by 22%. Of 21 pairs of their samples that differ clearly, 15 are in the right order. A twelfth impurity gave no result. The change in the force constants is cut off beyond the nearest atoms, in every method alike. Against r²SCAN's own forces for a frozen sound wave, on ten dopants, that put the bonds' part of the scattering off by about 10% in the middle of the acoustic band, and by a typical factor of 1.5 (2.7 at worst) at the lowest frequencies tested, either way. Against published calculations of 12 defects, r²SCAN's added resistivity is within 40% for nine. For three shallow dopants it's about two to four times smaller than theirs, which we haven't explained."}, "results": {"r²SCAN": {"mean_conductivity_at_300_K_W_per_m_K": {"pure": 57.9, "1e17 per cm³": 56.6, "1e18 per cm³": 51.8, "1e19 per cm³": 39.7, "1e20 per cm³": 19.3, "1e21 per cm³": 5.23}, "defects_per_cm3_that_lower_it_by": {"a tenth": 9.1e+17, "half": 3.6e+19}, "with_1e20_defects_per_cm3": {"fall_at_300_K_percent": 67, "added_thermal_resistivity_at_300_K_m_K_per_kW": 34, "conductivity_at_300_K_with_part_of_the_scattering_W_per_m_K": {"the change of mass alone": 57.1, "the change of the bonds alone": 19.1}, "other_conductivities_W_per_m_K": {"at 200 K": {"pure": 90.7, "with_defects": 23.8}, "at 400 K": {"pure": 42.4, "with_defects": 16.4}, "at 600 K": {"pure": 27.0, "with_defects": 12.6}, "with boundaries that limit free paths to 20 nm, at 300 K": {"pure": 8.64, "with_defects": 6.15}, "with boundaries that limit free paths to 100 nm, at 300 K": {"pure": 19.9, "with_defects": 10.9}, "with boundaries that limit free paths to 1000 nm, at 300 K": {"pure": 37.5, "with_defects": 15.1}}, "below_which_half_of_the_heat_is_carried_by_relaxation_times_at_300_K": {"frequency_THz": {"pure": 1.7}, "free_path_nm": {"pure": 270}}, "mean_scattering_rates_of_phonons_at_300_K_per_ns": {"0.5 THz": {"by_the_defects": 3.6, "by_their_mass_alone": 0.0004, "by_their_bonds_alone": 3.7, "in_the_pure_crystal": 0.72}, "1 THz": {"by_the_defects": 550, "by_their_mass_alone": 0.0071, "by_their_bonds_alone": 520, "in_the_pure_crystal": 3.2}, "1.5 THz": {"by_the_defects": 46, "by_their_mass_alone": 0.047, "by_their_bonds_alone": 44, "in_the_pure_crystal": 8.7}, "2 THz": {"by_the_defects": 50, "by_their_mass_alone": 0.36, "by_their_bonds_alone": 51, "in_the_pure_crystal": 21}, "3 THz": {"by_the_defects": 86, "by_their_mass_alone": 1.4, "by_their_bonds_alone": 85, "in_the_pure_crystal": 58}, "4 THz": {"by_the_defects": 16, "by_their_mass_alone": 0.76, "by_their_bonds_alone": 17, "in_the_pure_crystal": 55}}}, "lowest_resonance": {"frequency_THz": 0.94}, "the_guest's_neighbours": [{"to": "1 Ge", "distance_Å": 2.26, "stretching_constant_eV_per_Å2": 8.0}, {"to": "3 Ge", "distance_Å": 2.28, "stretching_constant_eV_per_Å2": 6.4}], "Ge's_neighbours_in_the_pure_crystal": [{"to": "4 Ge", "distance_Å": 2.46, "stretching_constant_eV_per_Å2": 6.8}], "principal_stiffnesses_against_moving_that_atom_alone_eV_per_Å2": {"Ni": [9.5, 9.5, 14.1], "Ge in the pure crystal": [11.7, 11.7, 11.7]}}, "HSE06": {"no_result": "Set in the endless crystal, the defect's force constants in HSE06 leave one distortion unstable, though the supercell showed no clear instability. So it lies too near an instability for harmonic scattering rates."}, "PBEsol": {"no_result": "By the symmetry of its structure in PBEsol, some of the guest's principal stiffnesses should be equal, but they came out 41% apart. So the force constants that PBEsol takes from r²SCAN don't fit that structure, and no values are given."}}, "agreement": "Fewer than two methods gave a result, so there's nothing to compare.", "structure": {"host": {"cell_in_Å": {"r²SCAN": {"a": 5.68}, "HSE06": {"a": 5.675}, "PBEsol": {"a": 5.701}}, "sites_in_r²SCAN": [["Ge", "8a", 0.125, 0.125, 0.125]], "origin_choice": 2, "starting_structure": "a measured one from the Crystallography Open Database"}, "the_guest's_place_in_r²SCAN_as_fractions_of_the_cell": [0.116, 0.134, 0.134], "nearby_atoms_in_r²SCAN_in_Å_from_the_guest_with_x_along_a_and_y_in_the_plane_of_a_and_b": [["Ni", 0.0, 0.0, 0.0], ["Ge", -1.3, 1.31, 1.31], ["Ge", 1.39, -1.39, 1.17], ["Ge", 1.39, 1.17, -1.39], ["Ge", -1.17, -1.39, -1.39], ["Ge", -2.73, -2.83, -0.05], ["Ge", 2.83, 2.73, -0.05], ["Ge", 0.05, 2.73, -2.83], ["Ge", -2.73, -0.05, -2.83], ["Ge", 0.06, -2.83, 2.73], ["Ge", 2.83, -0.05, 2.73], ["Ge", -2.79, 0.01, 2.79], ["Ge", -0.01, 2.79, 2.79], ["Ge", -2.79, 2.79, 0.01], ["Ge", 0.05, -2.89, -2.89], ["Ge", 2.89, -0.05, -2.89], ["Ge", 2.89, -2.89, -0.05]]}, "notes": {"on all the methods": ["These values are for this defect alone, spread at random, with no clusters or precipitates. The higher concentrations may be far more than the crystal can dissolve.", "Spin–orbit coupling is left out.", "In r²SCAN, the added resistivity at 1e20 per cm³ changes by 1.8% without the finest mesh of wavevectors, by relaxation times, and by 7.3% if the second neighbours' own force constants come from the strain alone.", "The pure crystal's band gap closes, or nearly so, at Γ in PBEsol. The supercells' k-points avoid Γ, and have a gap.", "The pure crystal's own force constants and scattering rates were calculated once beforehand, in 178 core-hours, which the runs below leave out."]}, "run_times": ["r²SCAN relaxation in VASP, 3 runs (64 to 216 atoms): 846 to 4,696 s each on 32 vCPUs (Intel Xeon).", "r²SCAN relaxation in VASP (64 atoms): 287 s on 16 vCPUs (AMD EPYC).", "r²SCAN force constants in VASP, 3 runs (64 atoms): 1,323 to 3,817 s each on 16 vCPUs (AMD EPYC, Intel Xeon).", "the change in the force constants, and the supercell's stability, 7 runs: 1 to 3 s each on 4 vCPUs (AMD EPYC, Intel Xeon).", "r²SCAN force constants in VASP, 3 runs (216 atoms): 3,934 to 6,308 s each on 32 vCPUs (AMD EPYC).", "the T-matrix, and the Boltzmann equation in phono3py, 2 runs: 462 to 485 s each on 16 vCPUs (AMD EPYC).", "the scattering's phase shifts, for any resonances, 2 runs: 81 to 85 s each on 16 vCPUs (Intel Xeon).", "HSE06 relaxation in VASP, 3 runs (64 atoms): 1,279 to 1,716 s each on 16 vCPUs (AMD EPYC).", "HSE06 force constants in VASP, 2 runs (64 atoms): 5,351 to 7,351 s each on 16 vCPUs (AMD EPYC, Intel Xeon).", "the T-matrix, and the Boltzmann equation in phono3py, with no result: 32 s on 16 vCPUs (AMD EPYC).", "PBEsol relaxation in VASP, 2 runs (64 atoms): 99 to 114 s each on 16 vCPUs (AMD EPYC).", "PBEsol force constants in VASP, 2 runs (64 atoms): 258 to 335 s each on 16 vCPUs (AMD EPYC, Intel Xeon)."]}